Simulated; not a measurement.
{"formula": "Cs2PbGeO4", "space_group": "Pmmn", "property": "Bader charges", "method": {"name": "r²SCAN, with Bader's analysis of the density", "program": "our DFT code", "known_error": "In our tests on over 100 crystals, our DFT code's and VASP's mean charges of an element differed by 0.01 e in the median, and by about 0.3 e at most, in perchlorates, where our DFT code's match a calculation with all the electrons."}, "notes": ["A Bader charge is not an oxidation state: in a salt it's usually smaller, and in an alloy it also counts how the atoms share the space.", "Our own script averages the atoms' charges, and gives any maximum of the density on a bond between two like atoms of a non-metal or metalloid to those atoms.", "The values leave out spin–orbit coupling.", "The remaining notes are on the crystal's structure and ground state.", "The gap in r²SCAN is typically 20 to 30% too narrow, by our tests.", "With spin–orbit coupling a gap in r²SCAN is usually too narrow, so it needn't be nearer the real one than the gap without."], "values": {"mean_charges_e": {"Cs": 0.83, "Pb": 1.32, "Ge": 2.38, "O": -1.34}, "mean_basin_volumes_Å3": {"Cs": 34.0, "Pb": 26.3, "Ge": 8.3, "O": 17.2}}, "structure": {"origin_choice": 2, "cell": {"a": 6.18, "b": 8.055, "c": 6.888}, "sites": [["Cs", "4e", 0.25, 0.0099, 0.221], ["Pb", "2a", 0.25, 0.25, 0.7158], ["Ge", "2b", 0.25, 0.75, 0.6473], ["O", "4e", 0.25, 0.5654, 0.7806], ["O", "4f", 0.5151, 0.25, 0.5057]], "relaxed_in": "r²SCAN", "starting_structure": "a calculated one from the Alexandria database"}, "ground_state": {"method": "r²SCAN", "program": "our DFT code", "energy_above_hull_meV_per_atom": 39, "magnetic_order": "none"}, "run_times": {"this_property": ["Our DFT code, r²SCAN single point with Bader charges (16 atoms, 120 k-points): 43 s on 4 vCPUs (Intel Xeon)."]}}